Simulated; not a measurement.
{"formula": "Ti5MnIr6", "space_group": "Immm", "property": "magnetic moments under pressure", "method": {"name": "r²SCAN, from cells of slightly less and more volume with the shape and atoms relaxed, at 0 K", "program": "dft", "known_error": "In our tests of r²SCAN on three strongly magnetic metals, the net moment's fall with pressure was within 12% of the measured one in two of them, but three times too small in YFe₂, and in 29 crystals whose d ln m/d ln V was 1 or more, another meta-GGA found no magnetic order in half, and typically differed by a factor of two in the rest."}, "notes": ["The values leave out spin–orbit coupling.", "The remaining notes are on the crystal's structure and ground state.", "r²SCAN can give a metal moments that are too large, or that the real one lacks, and can choose the wrong order."], "values": {"log_moment_slope_with_log_volume": 0.61, "hydrostatic_bulk_modulus_GPa": 234}, "structure": {"cell": {"a": 4.169, "b": 6.863, "c": 12.376}, "sites": [["Ti", "2a", 0, 0, 0], ["Ti", "4i", 0, 0, 0.3501], ["Ti", "4j", 0.5, 0, 0.1789], ["Mn", "2d", 0.5, 0, 0.5], ["Ir", "4h", 0, 0.2745, 0.5], ["Ir", "8l", 0, 0.2353, 0.1679]], "relaxed_in": "r²SCAN", "starting_structure": "a guess, made by putting other elements into another crystal's structure, and relaxing or resizing it with learned potentials"}, "ground_state": {"method": "r²SCAN", "program": "dft", "energy_above_hull_meV_per_atom": 4, "magnetic_order": "antiferromagnetic"}, "notes_on_the_results": {"notes": ["With 2% less and more volume (steps of 0.02 in ln V), and the shape and atoms relaxed, in the same magnetic order, the pressure changes by +4.89 and −4.47 GPa, which is a bulk modulus of 234 GPa. Each 1% of volume changes a by 0.37%, b by 0.30% and c by 0.33%.", "The integral of the spin density's size, which is 0.43 μB per atom, changes by −1.28% when squeezed and by +1.16% when stretched, so d ln m/d ln V is 0.61."]}, "run_times": {"this_property": ["r²SCAN relaxation in a fixed cell, 7 runs (24 atoms, 240 k-points, spin-polarised): from 2.1 min (3 steps) to 6.2 min (4 steps) on 16 vCPUs, summing to 21 min."]}}